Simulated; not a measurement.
{"formula": "BaSn5", "space_group": "P6/mmm", "property": "sound speeds, the Debye temperature, and rough estimates of the thermal conductivity", "method": {"name": "Christoffel's equation for sound, starting from the crystal as relaxed in RPBE", "program": "dft", "run_in": "RPBE", "by_quantity": ["Debye temperature, longitudinal speed of sound, transverse speed of sound: RPBE, from the elastic constants"], "in_general": "The elastic constants, from strained cells in the ground state's own method, give the speeds and the Debye temperature. Cahill's model gives the conductivity of a glass, and Slack's formula a rough one for the crystal, with no scattering calculated and the anharmonicity guessed from Poisson's ratio. In our test on 51 measured crystals, with r²SCAN's elastic constants, Slack's was typically off by a factor of 2.6, either way. The ground state's own program gives the stresses. Our own scripts fit the elastic constants to them, and apply the published formulas."}, "values": {"longitudinal_sound_speed_of_a_polycrystal_in_km/s": 2.77, "shear_sound_speed_of_a_polycrystal_in_km/s": 1.42, "Debye_mean_of_the_sound_speeds_in_km/s": 1.56, "highest_sound_speed_in_any_direction_in_km/s": 2.99, "lowest_sound_speed_in_any_direction_in_km/s": 1.11, "acoustic_impedance_of_a_polycrystal_in_MRayl": 17.5, "Debye_temperature_from_the_elastic_constants_in_K": 147, "least_lattice_thermal_conductivity_at_300_K_by_Cahill's_model_in_W/(m_K)": 0.3, "lattice_thermal_conductivity_at_300_K_by_Slack's_formula_in_W/(m_K)": null}, "structure": {"cell": {"a": 5.498, "c": 7.338}, "sites": [["Ba", "1a", 0, 0, 0], ["Sn", "1b", 0, 0, 0.5], ["Sn", "4h", "1/3", "2/3", 0.2949]], "relaxed_in": "RPBE", "starting_structure": "a calculated one from the Materials Project"}, "notes_on_the_results": {"notes": ["Sound, from the elastic constants by the DFT code's RPBE: in a polycrystal 2.77 km/s lengthwise and 1.42 in shear, from a bulk modulus of 31.6 GPa, a shear modulus of 12.8 GPa and a density of 6.32 g/cm³. Its acoustic impedance is 17.5 MRayl.", "The three waves' speeds in km/s are 2.99, 1.56 and 1.11 along a; 2.76, 1.56 and 1.56 along c. Over all directions they range from 1.11 to 2.99.", "Debye temperature: 147 K, from a mean speed of 1.56 km/s, which is over the single crystal's directions and weights the slowest waves most.", "Cahill's model gives 0.30 W/(m K) at 300 K for the conductivity that its lattice would have as a glass, which is roughly the least that it could have.", "In RPBE it is a metal, whose electrons carry and scatter heat, so Slack's estimate is left out."]}, "run_times": {"this_calculation": ["RPBE relaxation in a fixed cell for the elastic constants, 4 runs (6 atoms, 1,521 k-points): from 9 s (4 steps) to 61 s (8 steps) on 16 vCPUs, summing to 2.2 min."]}}